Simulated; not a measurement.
{"formula": "CoGeTe", "space_group": "Pbca", "property": "refractive index and optical absorption", "method": {"name": "r²SCAN by independent particles, moved to HSE06's gap, without excitons, local fields, phonons or spin–orbit coupling", "program": "dft"}, "notes": ["The onsets share the error of HSE06's gap. In our tests on eight compounds of Cr, Fe, Co or Ni without moments, HSE06's gap was always wider than the measured one, by 0.5 to 2.3 eV, about as much as it lay above plain r²SCAN's.", "Coordinates of k are in the reciprocal axes of the conventional cell."], "caution": "Some of these results are doubtful; see the notes after them.", "structure": {"cell": {"a": 6.168, "b": 6.208, "c": 11.128}, "sites": [["Co", "8c", 0, 0.1105, 0.1108], ["Ge", "8c", 0.1631, 0.2256, 0.9315], ["Te", "8c", 0.1184, 0.0093, 0.6755]], "relaxed_in": "r²SCAN", "starting_structure": "a calculated one from the Materials Project"}, "values": {"refractive_index_at_long_wavelengths": 4.6, "electronic_permittivity": 21.1, "refractive_index_at_589_nm": 5.16, "refractive_index_at_589_nm_by_polarisation": {"along a": 4.76, "along b": 5.15, "along c": 5.57}, "birefringence_at_long_wavelengths": 0.314, "birefringence_at_589_nm": 0.805, "abbe_number": null, "onset_of_direct_absorption_at_1_per_μm_eV": 1.09, "onset_above_band_gap_eV": 0.3, "onset_of_direct_absorption_at_10_per_μm_eV": 1.59, "direct_absorption_at_589_nm_per_μm": 37, "efficiency_of_an_ideal_solar_cell_0.5_μm_thick_by_direct_absorption_percent": 20.6}, "ground_state": {"method": "r²SCAN", "program": "dft", "energy_above_hull_meV_per_atom": 18, "magnetic_order": "none"}, "notes_on_the_results": {"notes": ["The shift to HSE06's gap, of 0.54 eV, is probably set by d or f levels. It would then be false for the other transitions, and this spectrum far from the real one.", "Every transition is moved up by 0.54 eV, which makes the least direct gap 0.88 eV, as in HSE06. The band gap in HSE06 is 0.79 eV, and without phonons nothing is absorbed between the two.", "The transition across r²SCAN's least direct gap, at a point near k = (0, 0.07, 0), is forbidden or nearly so: its Kane energy 2|p|²/m is under 0.01 eV. The first transition at that point whose mean Kane energy is 1 eV or more lies 1.53 eV higher.", "Some polarisation reaches 1 per μm at 1.03 eV, and at 1.34 eV all of them do, a spread of 0.31 eV. By axis, it is first reached at 1.03 eV along a, 1.34 eV along b and 1.31 eV along c.", "Up to 8 eV, the mean ε₂, smoothed, has a peak of 27 at 3.0 eV.", "Light of 589 nm lies above the direct gap, so the index there is the real part of a complex one, which we haven't tested and which can change fast with the wavelength. The mean index doesn't rise from 656 nm to 486, where it is 5.56 and 5.18, so it has no Abbe number.", "Sunlight (AM1.5G) offers 54.9 mA/cm² above the band gap of 0.79 eV, of which a film 500 nm thick on a mirror, with no reflection at its front, absorbs 44.2 by direct transitions. With only the radiative loss of a perfect absorber with that gap, a film's efficiency would be 20.6%. That is as uncertain as the absorption near the edge.", "The shift exceeds the gap that it corrects, so the strength of the absorption near the edge is uncertain. If p, d or f levels of Te form a band edge, spin–orbit coupling mixes them, which can brighten a weak or forbidden transition, though not one that parity forbids, and can shrink the spread between polarisations.", "If this gap lies between the filled and the empty d levels of Co, HSE06 may overstate it, since in pyrite it sets such levels over 1 eV farther apart than GW does (Zhang and Jiang, 2021, Front. Chem. 9, 747972). The onsets would then be too high, and the index too low.", "The remaining notes are on the crystal's structure and ground state.", "The ground state's band edges weren't searched for again with spin–orbit coupling, so its gap with that may be too wide.", "In r²SCAN, a gap as narrow as this crystal's is often half the real one, or less."], "on_the_method": {"known_error": "In our test on pyrite, in which so large a shift was set by d levels, this method put the edge of absorption over 1 eV too high."}}, "run_times": {"this_property": ["HSE06 single point with band energies, 3 runs (24 atoms, 54 k-points): from 86 s (bands at 9 k-points) to 1.7 min (bands at 10 k-points) on 32 vCPUs (AMD EPYC), summing to 4.7 min.", "HSE06 single point (24 atoms, 54 k-points): 3.6 min on 32 vCPUs (AMD EPYC).", "r²SCAN single point with independent-particle optics, 2 runs (24 atoms, 72 k-points): 1.8 min (1 k-point for the optics, 69 empty bands) and 94 min (125 empty bands) on 4 vCPUs (AMD EPYC).", "Together these used 11 vCPU-hours."]}}